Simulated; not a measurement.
{"material": "monolayer ZrS₂ on NiSi₂(111)", "family": "contacts to monolayer semiconductors", "design": {"channel": "ZrS2", "contact": "NiSi2", "face": null}, "system": "monolayer ZrS₂ on NiSi₂(111)", "channel": "ZrS₂", "contact": "NiSi₂", "contact_structure": "fluorite", "contact_face": "(111)", "method": "One unstrained sheet on a slab of the contact, relaxed in r²SCAN+rVV10 by our DFT code, with 0.1 eV of Gaussian smearing, from a structure that the learned potential PET-MAD had chosen and relaxed. The free sheet's HSE06 band edges, with spin–orbit shifts from r²SCAN in VASP, are placed by the electrostatic potential at the sheet's innermost atoms. The values are the cells' weighted mean.", "check_against_measurements": {"summary": "Against published spectra of 18 monolayers on clean conductors (such as those of Bruix et al.), hole barriers were 0.20 eV off (root mean square, and 0.64 at worst), and the change from one channel to another 0.13 eV off, while three monolayer transistors' electron barriers (Xing et al. and Liu et al.) were 0.16 to 0.63 eV under the calculated ones. The change from one contact to another is much less sure: in those spectra it was 0.23 eV off, no better than predicting no change (0.20), and in devices, mostly of thicker flakes that were calculated as one sheet, it was 0.34 eV off against 0.42, a gain that rests on one laboratory's series, with only 5 of 14 large calculated changes measured at half their size or more. One more measured contact gave no result, as its relaxation didn't settle. A later comparison, with one spectrum each of MoSSe, WSSe, PtTe₂, phosphorene, arsenene and PbI₂ (such as that of Sakano et al.), was worse: their hole barriers were 0.38 eV off (0.73 for phosphorene), and a change of channel 0.41 eV, against 0.73 for predicting none. Beyond those, only the dichalcogenides of Mo and W, PtSe₂, InSe and GaSe were compared. The other properties, the metallic compounds and most of the other contacts weren't.", "properties": {"electron barrier": {"bar": "missed, with an error of 0.23 eV in a change of contact in spectra, against 0.20 for predicting no change, though it met the bar in devices and, over all the spectra, for a change of channel", "least_change_taken_as_resolved": "0.45 eV"}, "hole barrier": {"bar": "missed, with an error of 0.23 eV in a change of contact in spectra, against 0.20 for predicting no change, though it met the bar in devices and, over all the spectra, for a change of channel", "least_change_taken_as_resolved": "0.45 eV"}}, "failed": {"a barrier's change between two contacts, against spectra": "an error in a change of 0.23 eV, against a bar of 0.40 and 0.20 for predicting no change, though it beat that against devices"}}, "limits": "This is an ideal, clean and static contact to an undoped sheet, unlike a metal that is evaporated straight onto one. The free sheet's edges are moved rigidly, which leaves out the contact's screening of the gap and the mixing of their states. Barriers read from transistors can be far lower. Only pure Fe, Co and Ni have spin, and no charge density wave is looked for. The sheet can shift one thin slab's work function by up to about 0.3 eV.", "caution": "Some of these results are doubtful; see the notes after them.", "definitions": "The electron barrier is the sheet's conduction edge less the Fermi level, and the hole barrier the Fermi level less its valence edge. The spacing is between the two facing planes of atoms. The work of separation parts the two without letting either relax.", "free_sheet": {"structure": "1T", "lattice_A": [3.678, 3.678], "ionisation_energy_eV": 7.059, "electron_affinity_eV": 5.073}, "values": {"electron_barrier_eV": 0.433, "hole_barrier_eV": 1.553, "work_function_of_slab_underside_eV": 4.519, "vacuum_level_change_on_adding_sheet_eV": 0.781, "rigid_work_of_separation_J_per_m2": 1.037, "spacing_between_outer_planes_A": 2.333}, "cells": [{"contact_thickness": "9 planes", "contact_strains": [-0.0323, -0.0323], "area_A2": 11.72, "weight": 0.5, "values": {"electron_barrier_eV": 0.431, "hole_barrier_eV": 1.555, "work_function_of_slab_underside_eV": 4.525, "vacuum_level_change_on_adding_sheet_eV": 0.768, "rigid_work_of_separation_J_per_m2": 1.049, "spacing_between_outer_planes_A": 2.329}, "largest_force_eV_per_A": 0.012, "structure_from_learned_potential": {"cell_A": [[3.678, 0.0, 0.0], [-1.839, 3.185, 0.0], [0.0, 0.0, 27.231]], "symbols": ["Zr", "S", "S", "Si", "Ni", "Si", "Si", "Ni", "Si", "Si", "Ni", "Si"], "positions_A": [[0.008, 2.12, 18.815], [0.009, 4.243, 20.231], [1.848, 3.181, 17.278], [0.001, -0.0, 14.956], [0.001, 2.121, 14.095], [1.841, 1.06, 13.344], [0.0, 2.124, 11.802], [1.839, 1.062, 10.955], [0.0, 0.0, 10.13], [1.839, 1.062, 8.594], [0.0, 0.0, 7.798], [0.0, 2.124, 7.0]]}, "structure_after_dft": {"cell_A": [[3.678, 0.0, 0.0], [-1.839, 3.185, 0.0], [0.0, 0.0, 27.231]], "symbols": ["Zr", "S", "S", "Si", "Ni", "Si", "Si", "Ni", "Si", "Si", "Ni", "Si"], "positions_A": [[0.001, 2.123, 18.802], [0.001, 4.246, 20.218], [1.84, 3.184, 17.264], [-0.0, -0.001, 14.936], [-0.0, 2.123, 14.072], [1.839, 1.061, 13.334], [0.0, 2.124, 11.796], [1.839, 1.062, 10.928], [0.0, 0.0, 10.129], [1.839, 1.062, 8.589], [0.0, 0.0, 7.808], [0.0, 2.124, 7.069]]}}, {"contact_thickness": "12 planes", "contact_strains": [-0.0323, -0.0323], "area_A2": 11.72, "weight": 0.5, "values": {"electron_barrier_eV": 0.435, "hole_barrier_eV": 1.551, "work_function_of_slab_underside_eV": 4.513, "vacuum_level_change_on_adding_sheet_eV": 0.795, "rigid_work_of_separation_J_per_m2": 1.025, "spacing_between_outer_planes_A": 2.337}, "largest_force_eV_per_A": 0.034, "structure_from_learned_potential": {"cell_A": [[3.678, 0.0, 0.0], [-1.839, 3.185, 0.0], [0.0, 0.0, 30.406]], "symbols": ["Zr", "S", "S", "Si", "Ni", "Si", "Si", "Ni", "Si", "Si", "Ni", "Si", "Si", "Ni", "Si"], "positions_A": [[0.006, 2.12, 21.99], [0.007, 4.244, 23.406], [1.847, 3.182, 20.452], [0.0, -0.001, 18.134], [-0.0, 2.12, 17.268], [1.84, 1.059, 16.519], [0.0, 2.124, 14.983], [1.839, 1.062, 14.118], [0.0, 0.0, 13.314], [1.839, 1.062, 11.793], [0.0, 0.0, 10.974], [0.0, 2.124, 10.123], [3.678, 0.0, 8.596], [0.0, 2.124, 7.811], [1.839, 1.062, 7.0]]}, "structure_after_dft": {"cell_A": [[3.678, 0.0, 0.0], [-1.839, 3.185, 0.0], [0.0, 0.0, 30.406]], "symbols": ["Zr", "S", "S", "Si", "Ni", "Si", "Si", "Ni", "Si", "Si", "Ni", "Si", "Si", "Ni", "Si"], "positions_A": [[0.002, 2.122, 21.994], [0.003, 4.245, 23.412], [1.841, 3.184, 20.459], [0.0, -0.001, 18.123], [0.0, 2.122, 17.258], [1.839, 1.061, 16.515], [0.0, 2.124, 14.987], [1.839, 1.062, 14.101], [0.0, 0.0, 13.291], [1.839, 1.062, 11.791], [0.0, 0.0, 10.942], [0.0, 2.124, 10.112], [3.678, 0.0, 8.584], [0.0, 2.124, 7.815], [1.839, 1.062, 7.057]]}}], "notes_on_the_results": {"notes": ["the sheet is chemically bound, by over 1 J/m², so mixed states may lie in its gap, and the barriers only say where the free sheet's edges would lie"]}, "run_times": ["starting structure from the learned potential PET-MAD, 2 runs (12 to 15 atoms): 19 to 24 s each on 16 vCPUs (AMD EPYC, Intel Xeon).", "r²SCAN+rVV10 relaxation in our DFT code, 2 runs (12 to 15 atoms): 25 to 36 s each on 16 vCPUs (AMD EPYC).", "r²SCAN+rVV10 single point in our DFT code, 2 runs (12 to 15 atoms): 24 to 134 s each on 16 vCPUs (AMD EPYC, Intel Xeon).", "r²SCAN+rVV10 single points on the whole and its two parts in our DFT code, 2 runs (12 to 15 atoms): 23 to 28 s each on 16 vCPUs (AMD EPYC)."]}